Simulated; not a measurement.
{"title": "C₂H₅* → H* + C₂H₄(g), at the two atoms of one dimer (As–C₂H₅ and bare As) on AlAs(001)-c(4×4)β", "sort": "β-hydride elimination", "process": "epitaxy on AlAs from the vapour, or its doping, pretreatment or contamination", "equation": "C₂H₅* → H* + C₂H₄(g)", "surface": "AlAs(001)-c(4×4)β: blocks of three As dimers on a whole layer of As. It is clean but for the reacting site. The site is the two atoms of one dimer (As and As), of which the first bears C₂H₅ and the second nothing. That dimer is the middle one of its block. In the equation, * marks a group on the surface.", "series": [{"series": "β-hydride elimination, as the crystal changes (reaction: C₂H₅* → H* + C₂H₄(g); face: (001)-c(4×4)β; cover of the other sites: none; other atom's group: nothing; at the two atoms of one dimer (As–C₂H₅ and bare As))", "what_changes": "the crystal", "here": "AlAs"}, {"series": "β-hydride elimination, as the face changes (reaction: C₂H₅* → H* + C₂H₄(g); crystal: AlAs; cover of the other sites: none; other atom's group: nothing)", "what_changes": "the face", "here": "(001)-c(4×4)β, at the two atoms of one dimer (As–C₂H₅ and bare As)"}, {"series": "β-hydride elimination, as the reaction changes (crystal: AlAs; face: (001)-c(4×4)β; cover of the other sites: none; site: the two atoms of one dimer; other atom's group: nothing)", "what_changes": "the reaction", "here": "C₂H₅* → H* + C₂H₄(g), at the two atoms of one dimer (As–C₂H₅ and bare As)"}], "method": {"slab": "The slab has 8 atomic layers, and was built at the bulk's r²SCAN+rVV10 lattice constants. Its lowest two layers are held, as is the underside's ending of H on three dangling bonds in four. The top's reconstruction and cover were chosen, and weren't tested against others. For this record DFT relaxed all but the 28 held atoms of the slab's 81 (Al₂₄As₃₈C₂H₁₇), in a periodic cell of 11.33 by 11.33 Å at 90° (1.28 nm²) that is 27.5 Å high.", "dft": "Plane-wave PAW DFT in our DFT code, with a cutoff of 510 eV (around which the plane waves fade out), a 2×2 mesh of k-points shifted from Γ by 0.5 and 0.5 of a step, Gaussian smearing of 0.02 eV and a dipole correction. Each gas is one molecule in a box, at the same cutoff. Structures were converged on r²SCAN+rVV10's own forces, to 0.03 eV/Å unless a doubt says otherwise, by our optimiser, in which a learned potential only chooses the next point. Each energy is then a single point with a search for lower electronic states, magnetic ones included. The values in HSE06-D3(BJ), rev-vdW-DF2 and RPBE are such single points on r²SCAN+rVV10's structures, and not those methods' own minima or saddles. RPBE has no dispersion term, so can put a state that dispersion binds, as it does a large adsorbed molecule, far too high.", "search": "Paths were searched with the potential PET-MAD (PET-MAD-S 1.6, learned from r²SCAN without spin), with D3(BJ) added. From 4 choices of reacting atoms it relaxed 110 poses with the bonds half made, tried to climb from 18 of them to saddles, and drove the bonds from 26 other starts, and found 5 paths, repeats included. The choices were of these sorts: the group's β H atom goes to the As atom that bore the alkyl; the group's β H atom goes to a surface As atom that is bonded to its site; the group's β H atom goes to a surface As atom that is two bonds from its site. One of the lowest paths was then tried in DFT. Each saddle has a negative curvature in DFT, and was followed down on both sides. A lower path, or another reaction altogether, may exist.", "zero_point_terms": "They are harmonic, from the vibrations of 11 atoms at and around the reacting bonds, with all the others held. Each is for r²SCAN+rVV10's own states, and needn't suit a method whose value is between others."}, "known_errors": ["Too few measurements were found to check this sort of step. Against 2 barriers to ethylene's leaving from ethyl groups on Si(001), with and without Ge, with zero-point terms added and the lowest of our mechanisms for each, r²SCAN+rVV10 was off by 0.06 eV on average (3% of their mean size), and too high in 1. On the same structures the error was 0.17 eV (9%) in HSE06-D3(BJ), 0.16 eV (8%) in rev-vdW-DF2, 0.59 eV (31%) in RPBE. Both references rest on desorption peaks with an assumed prefactor, and are uncertain by about 15%.", "In 94 random steps of this kind, a second search with two to four times the tries found a path more than 0.1 eV lower, or one with no barrier, in 6, where barriers averaged 1.0 eV. Six slower ones hadn't ended, and neither search can find a mechanism that wasn't among its routes.", "On our structures, mostly of non-metals, VASP's single points repeated 133 of r²SCAN+rVV10's barriers to 0.008 eV on average (1% of their mean size), and 159 reaction energies to 0.012 eV (1%). A finer k-mesh moved such values by under 0.01 eV on average (under 1%), and by 0.17 eV at most.", "Energies are electronic ones, extrapolated to no smearing, with no zero-point, thermal or entropy terms and no spin–orbit coupling. They hold for this slab and coverage, and the slab's size wasn't varied for this case."], "doubts": ["Some of these results are doubtful; see the notes after them."], "reacting_bonds": {"site_and_mechanism": "the group's β H atom goes to the As atom that bore the alkyl", "bonds_to_form": ["H78–As4"], "bonds_to_break": ["C76–H78", "As4–C75"], "bonds_free_to_break_or_stay": ["As4–C76"]}, "outcome": "One saddle was found on the path.", "values": [{"quantity": "barrier, with further reactions", "definition": "The energy of the saddle less that of the path's start. In rev-vdW-DF2, another of the path's saddles or minima gives a larger value, which is the one given. It isn't that of the equation as written, since other bonds have changed too (in the path's start, As4–As6 parted).", "eV": {"r²SCAN+rVV10": 1.87, "HSE06-D3(BJ)": 2.02, "rev-vdW-DF2": 1.74, "RPBE": 1.55}, "agreement": "The slab's 3 methods with dispersion span 0.28 eV, or 15% of r²SCAN+rVV10's value.", "zero_point_term_to_add_eV": {"r²SCAN+rVV10": -0.23}}, {"quantity": "reverse barrier, with further reactions", "definition": "The energy of the saddle less that of the path's end. It isn't that of the equation as written, since other bonds have changed too (in the path's end, As4–As6 parted).", "eV": {"r²SCAN+rVV10": 0.55, "HSE06-D3(BJ)": 0.66, "rev-vdW-DF2": 0.5, "RPBE": 0.52}, "agreement": "The slab's 3 methods with dispersion span 0.16 eV, or 29% of r²SCAN+rVV10's value.", "zero_point_term_to_add_eV": {"r²SCAN+rVV10": -0.08}}, {"quantity": "reaction energy, with further reactions", "definition": "The energy of the products apart less that of the surface before the step. It's negative where the step releases energy. The surface after was relaxed from this path's end, and may not be in its lowest form. It isn't that of the equation as written, since other bonds have changed too (in the surface after the step, As4–As6 parted).", "eV": {"r²SCAN+rVV10": 1.43, "HSE06-D3(BJ)": 1.49, "rev-vdW-DF2": 1.44, "RPBE": 0.9}, "agreement": "The slab's 3 methods with dispersion agree on the sign, and span 0.06 eV, or 4% of r²SCAN+rVV10's value. RPBE, without dispersion, has the same sign as r²SCAN+rVV10.", "zero_point_term_to_add_eV": {"r²SCAN+rVV10": -0.19}}, {"quantity": "reaction energy to the lowest product found", "definition": "The same equation's energy, to the lowest product of a separate search over sites and conformers, which a learned potential proposed and DFT relaxed. No path to that product was calculated. This case's series take this value. Its route or site, before it relaxed: the group's β H atom goes to a surface As atom that is two bonds from its site. In it As4 is bonded to As10, As11 and As6; As5 is bonded to H78, As13, As11 and As1; H78 is bonded to As5.", "eV": {"r²SCAN+rVV10": 1.49, "HSE06-D3(BJ)": 1.59, "rev-vdW-DF2": 1.34, "RPBE": 0.87}, "agreement": "The slab's 3 methods with dispersion agree on the sign, and span 0.25 eV, or 17% of r²SCAN+rVV10's value. RPBE, without dispersion, has the same sign as r²SCAN+rVV10."}, {"quantity": "reaction energy before anything leaves, with further reactions", "definition": "The energy of the path's end less that of the surface before the step. It isn't that of the equation as written, since other bonds have changed too (in the path's end, As4–As6 parted).", "eV": {"r²SCAN+rVV10": 1.19, "HSE06-D3(BJ)": 1.19, "rev-vdW-DF2": 1.23, "RPBE": 1.02}, "agreement": "The slab's 3 methods with dispersion agree on the sign, and span 0.04 eV, or 3% of r²SCAN+rVV10's value. RPBE, without dispersion, has the same sign as r²SCAN+rVV10.", "zero_point_term_to_add_eV": {"r²SCAN+rVV10": -0.16}}, {"quantity": "desorption energy of what leaves, with further reactions", "definition": "The energy of the products apart less that of the path's end. It includes the surface's relaxation afterwards, and no barrier to it was searched for. It isn't that of the equation as written, since other bonds have changed too (in the surface after the step, As4–As6 parted; in the path's end, As4–As6 parted).", "eV": {"r²SCAN+rVV10": 0.24, "HSE06-D3(BJ)": 0.31, "rev-vdW-DF2": 0.21, "RPBE": -0.13}, "agreement": "The slab's 3 methods with dispersion agree on the sign, and span 0.10 eV, or 42% of r²SCAN+rVV10's value. RPBE, without dispersion, has the opposite sign to r²SCAN+rVV10.", "zero_point_term_to_add_eV": {"r²SCAN+rVV10": -0.04}}], "notes": ["No rate is given, since the barrier or the vibrations that were calculated don't support one.", "In HSE06-D3(BJ) the total moment of the surface before the step doesn't fit the number of electrons, since levels are partly filled over the k-points. A state with a gap may lie lower in that method."], "states": {"about": "All of these are r²SCAN+rVV10's, unless a key names another method. An atom's number is its place in the cell, and a bonded neighbour is any atom within about 1.3 times the sum of the covalent radii, which at a saddle can be a mere contact. Energies count from the surface before the step, with any arriving gas far away. An imaginary wavenumber is from DFT's curvature along a direction that the optimiser's model gave, so its size is a lower limit. Stiff vibrations are the harmonic ones above 1300 cm⁻¹, of the atoms around the reacting bonds alone. Bader's charges are left out where their basins were doubtful, and on a slab with covalent bonds between like atoms, where their signs can mislead. Löwdin's are on another scale, and are too positive by the electrons that their orbitals miss, as their mean shows. Atoms' moments are Hirshfeld's. A slab's gap and edges are those of the whole thin slab at its k-points, surface states and underside included, so they aren't the material's own. Those points omit Γ, so they can overstate even the slab's gap, and serve only to compare states. Where a molecule has no bound empty level, its LUMO is a state of its box. The dipole is the whole cell's, and is positive where its positive end is on top.", "in_order": [{"state": "the surface before the step", "is": "a minimum", "energy_eV": 0.0, "lengths_Å": {"H78–As4": 3.08, "C76–H78": 1.09, "As4–C75": 1.97, "As4–C76": 2.89}, "bonded_neighbours_Å": {"As4": "C75 1.97, As10 2.53, As11 2.53, As6 2.55", "C75": "H80 1.09, H81 1.09, C76 1.52, As4 1.97", "C76": "H79 1.09, H78 1.09, H77 1.09, C75 1.52", "H78": "C76 1.09"}, "loewdin_charges_e": {"As4": 0.39, "C75": -0.41, "C76": -0.44, "H78": 0.2, "mean of all atoms": 0.03}, "gap_eV": {"r²SCAN+rVV10": 0.0, "HSE06-D3(BJ)": 0.0}, "dipole_e_Å": -0.06}, {"state": "the path's start", "is": "a minimum", "energy_eV": -0.12, "lengths_Å": {"H78–As4": 3.18, "C76–H78": 1.09, "As4–C75": 1.99, "As4–C76": 2.91}, "bonded_neighbours_Å": {"As4": "C75 1.99, As10 2.48, As11 2.48", "C75": "H80 1.09, H81 1.09, C76 1.52, As4 1.99", "C76": "H78 1.09, H77 1.09, H79 1.09, C75 1.52", "H78": "C76 1.09"}, "loewdin_charges_e": {"As4": 0.27, "C75": -0.4, "C76": -0.44, "H78": 0.19, "mean of all atoms": 0.03}, "moments_muB": {"cell": 1.0, "As6": 0.68}, "gap_eV": {"r²SCAN+rVV10": 0.83, "HSE06-D3(BJ)": 1.27}, "dipole_e_Å": -0.16, "other_bonds_since_the_reactants": "As4–As6 parted"}, {"state": "the saddle", "is": "a saddle", "energy_eV": 1.75, "lengths_Å": {"H78–As4": 1.75, "C76–H78": 1.45, "As4–C75": 3.89, "As4–C76": 3.19}, "angles_deg": {"C76–H78–As4": 173, "C75–As4–H78": 18, "C76–As4–H78": 3}, "imaginary_wavenumber_per_cm": 1156, "stiff_vibrations_per_cm": [1335, 1453, 1568, 3070, 3136, 3158, 3229], "bonded_neighbours_Å": {"As4": "H78 1.75, As11 2.48, As10 2.48", "C75": "H81 1.08, H80 1.08, C76 1.37", "C76": "H79 1.09, H77 1.09, C75 1.37", "H78": "As4 1.75"}, "loewdin_charges_e": {"As4": 0.1, "C75": -0.25, "C76": -0.33, "H78": 0.1, "mean of all atoms": 0.03}, "moments_muB": {"cell": 1.0, "As6": 0.49, "C75": 0.3}, "gap_eV": {"r²SCAN+rVV10": 0.98, "HSE06-D3(BJ)": 1.32}, "dipole_e_Å": -0.1, "other_bonds_since_the_reactants": "As4–As6 parted"}, {"state": "the path's end", "is": "a minimum", "energy_eV": 1.19, "lengths_Å": {"H78–As4": 1.53, "C76–H78": 2.85, "As4–C75": 3.86, "As4–C76": 3.62}, "stiff_vibrations_per_cm": [1374, 1464, 1672, 2125, 3118, 3124, 3187, 3214], "bonded_neighbours_Å": {"As4": "H78 1.53, As11 2.49, As10 2.49", "C75": "H81 1.08, H80 1.09, C76 1.33", "C76": "H77 1.08, H79 1.08, C75 1.33", "H78": "As4 1.53"}, "loewdin_charges_e": {"As4": 0.14, "C75": -0.29, "C76": -0.29, "H78": 0.03, "mean of all atoms": 0.03}, "moments_muB": {"cell": 1.0, "As6": 0.7}, "gap_eV": {"r²SCAN+rVV10": 0.66, "HSE06-D3(BJ)": 1.11}, "dipole_e_Å": -0.27, "other_bonds_since_the_reactants": "As4–As6 parted"}, {"state": "the surface after the step", "is": "a minimum", "lengths_Å": {"H78–As4": 1.53}, "stiff_vibrations_per_cm": [2101], "bonded_neighbours_Å": {"As4": "H78 1.53, As11 2.49, As10 2.49", "H78": "As4 1.53"}, "loewdin_charges_e": {"As4": 0.12, "H78": 0.04, "mean of all atoms": 0.03}, "moments_muB": {"cell": 1.0, "As6": 0.7}, "gap_eV": {"r²SCAN+rVV10": 0.67, "HSE06-D3(BJ)": 1.12}, "band_edges_from_the_vacuum_eV": {"r²SCAN+rVV10": {"highest_filled": -5.28, "lowest_empty": -4.6}, "HSE06-D3(BJ)": {"highest_filled": -5.5, "lowest_empty": -4.37}}, "dipole_e_Å": -0.33, "other_bonds_since_the_reactants": "As4–As6 parted"}, {"state": "the leaving gas", "is": "a molecule of C₂H₄", "stiff_vibrations_per_cm": [1384, 1472, 1683, 3120, 3136, 3196, 3226], "bonded_neighbours_Å": {"C75": "H80 1.08, H81 1.08, C76 1.32", "C76": "H77 1.08, H79 1.08, C75 1.32"}, "loewdin_charges_e": {"C75": -0.29, "C76": -0.29, "mean of all atoms": 0.04}, "homo_lumo_gap_eV": {"r²SCAN+rVV10": 6.24, "HSE06-D3(BJ)": 7.1}}]}, "structures": {"about": "Positions in Å of the reacting groups and the atoms that hold them, with the vacuum along +z. The slab is periodic in its plane, so two bonded atoms may be printed a cell apart. The minima and saddles are r²SCAN+rVV10's.", "the path's start": "As4 5.97 5.97 16.79; As10 7.13 4.36 15.29; As11 4.35 7.12 15.30; C75 4.74 4.69 17.70; C76 3.75 5.42 18.59; H77 4.24 6.11 19.28; H78 3.03 5.99 17.99; H79 3.18 4.70 19.18; H80 4.24 4.07 16.96; H81 5.42 4.05 18.28", "the saddle": "As4 6.08 6.08 16.76; As10 7.15 4.37 15.30; As11 4.38 7.15 15.30; C75 4.50 3.87 19.54; C76 3.97 4.29 18.35; H77 3.28 5.13 18.35; H78 4.99 5.02 17.64; H79 3.82 3.57 17.56; H80 5.04 2.93 19.61; H81 4.48 4.49 20.43", "the path's end": "As4 5.72 5.74 16.80; As10 7.12 4.34 15.30; As11 4.34 7.14 15.26; C75 6.21 2.65 19.06; C76 4.98 3.13 19.21; H77 4.75 3.89 19.95; H78 4.62 4.68 16.83; H79 4.16 2.79 18.58; H80 6.43 1.89 18.33; H81 7.03 2.99 19.68"}, "notes_on_the_results": {"doubts": ["As relaxed, the path's start differs from the surface as it was built and described: it has lost 1 As–As bond.", "By the path's start, As4–As6 parted too. The equation doesn't show that, and the energies include it."]}, "run_times": ["relaxations with the learned potential PET-MAD and D3(BJ) (81 atoms): 29 s on 8 vCPUs (AMD EPYC).", "search for the step's paths with the learned potential PET-MAD and D3(BJ) (81 atoms): 3,074 s on 16 vCPUs (Intel Xeon).", "r²SCAN+rVV10 relaxation in our DFT code, with the learned potential PET-MAD choosing the steps, 5 runs (75 to 81 atoms): 262 to 440 s each on 16 vCPUs (AMD EPYC, Intel Xeon).", "r²SCAN+rVV10 single point in our DFT code, with a search for lower electronic states, 8 runs (75 to 81 atoms): 179 to 315 s each on 16 vCPUs (AMD EPYC, AMD EPYC 9755, Intel Xeon).", "r²SCAN+rVV10 search for saddles and their ends in our DFT code, with the learned potential PET-MAD choosing the steps (81 atoms): 5,231 s on 16 vCPUs (Intel Xeon).", "search for the lowest product with the learned potential PET-MAD and D3(BJ) (81 atoms): 129 s on 16 vCPUs (Intel Xeon).", "r²SCAN+rVV10 relaxation of a molecule in our DFT code, with the learned potential PET-MAD choosing the steps (6 atoms): 34 s on 8 vCPUs (Intel Xeon).", "r²SCAN+rVV10 single point of a molecule in our DFT code, with a search for lower electronic states (6 atoms): 29 s on 8 vCPUs (AMD EPYC 9755).", "rev-vdW-DF2 single point in our DFT code, with a search for lower electronic states, 2 runs (75 to 81 atoms): 174 to 440 s each on 16 vCPUs (Intel Xeon).", "RPBE single point in our DFT code, with a search for lower electronic states, 2 runs (75 to 81 atoms): 83 to 91 s each on 16 vCPUs (AMD EPYC).", "HSE06-D3(BJ) single point in our DFT code, with a search for lower electronic states (75 atoms): 23 s on one H100.", "rev-vdW-DF2 single point of a molecule in our DFT code, with a search for lower electronic states (6 atoms): 15 s on 8 vCPUs (AMD EPYC 9755).", "RPBE single point of a molecule in our DFT code, with a search for lower electronic states (6 atoms): 15 s on 8 vCPUs (Intel Xeon).", "HSE06-D3(BJ) single point of a molecule in our DFT code, with a search for lower electronic states (6 atoms): 30 s on 8 vCPUs (Intel Xeon).", "HSE06-D3(BJ) single point in our DFT code, with a search for lower electronic states (81 atoms): 1,587 s on 16 vCPUs (Intel Xeon).", "rev-vdW-DF2 single points on 4 structures in our DFT code, with a search for lower electronic states (81 atoms): 502 s on 16 vCPUs (AMD EPYC).", "RPBE single points on 4 structures in our DFT code, with a search for lower electronic states (81 atoms): 830 s on 16 vCPUs (Intel Xeon).", "HSE06-D3(BJ) single points on 4 structures in our DFT code, with a search for lower electronic states (81 atoms): 2,645 s on 16 vCPUs (AMD EPYC).", "r²SCAN+rVV10 force constants by finite differences in our DFT code, 5 runs (75 to 81 atoms): 1,446 to 4,697 s each on 16 vCPUs (AMD EPYC, AMD EPYC 9755, Intel Xeon).", "r²SCAN+rVV10 force constants by finite differences in our DFT code (6 atoms): 150 s on 8 vCPUs (AMD EPYC 9755)."]}